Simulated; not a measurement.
{"formula": "SbF3", "space_group": "Ama2", "property": "band gap", "method": {"name": "HSE06, without phonons or spin–orbit coupling, but for the values that name the coupling", "program": "dft", "known_error": "In our tests on ten ionic halides to which it gave 4 to 6 eV, HSE06 was 1.1 to 2.6 eV narrower than the measured band gap."}, "notes": ["HSE06's band edges were sought on its k-mesh, at points where the ground state's bands lie at or near their edges, and where its own levels pointed to a narrower gap. So a place that symmetry doesn't fix is usually taken from those bands, and is only rough.", "The change that spin–orbit coupling makes to the gap is from HSE06 made self-consistent with it.", "Coordinates of k are in the reciprocal axes of the conventional cell."], "values": {"band_gap_eV": 5.86, "gap_type": "indirect", "valence_top_at": "zone-boundary point k = (0, 1, 0)", "conduction_bottom_at": "Γ", "least_direct_gap_eV": 6.35, "least_direct_gap_at": "near k = (0.25, 0.75, 0)", "band_gap_with_spin_orbit_eV": 5.73, "least_direct_gap_with_spin_orbit_eV": 6.02}, "measured": ["Measured: optical gap 4.3 eV (UV-vis-NIR absorption edge)."], "structure": {"cell": {"a": 7.207, "b": 7.296, "c": 4.722}, "sites": [["Sb", "4b", 0.25, 0.2061, 0], ["F", "4b", 0.25, 0.4616, 0.1397], ["F", "8c", 0.0715, 0.2945, 0.7154]], "relaxed_in": "r²SCAN+rVV10", "starting_structure": "a measured one from the Crystallography Open Database"}, "ground_state": {"method": "r²SCAN+rVV10", "program": "dft", "energy_above_hull_meV_per_atom": 0, "band_gap_eV": 5.06, "band_gap_with_spin_orbit_eV": 4.93, "magnetic_order": "none"}, "notes_on_the_results": {"notes": ["The remaining notes are on the crystal's structure and ground state.", "Its volume ends 7% smaller than in the measured structure from which it began. The calculation leaves out thermal and zero-point expansion."]}, "run_times": {"this_property": ["HSE06 single point with band energies, 2 runs (8 atoms): 13 s (32 k-points, bands at 3 k-points) and 19 s (63 k-points, bands at 6 k-points) on 16 vCPUs.", "HSE06+SOC single point with band energies (8 atoms, 32 k-points, bands at 3 k-points): 88 s on 16 vCPUs (Intel Xeon).", "Together these used 32 vCPU-minutes."]}}